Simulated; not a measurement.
{"formula": "Ca8Al2Ge", "space_group": "Immm", "property": "plasma frequency and Fermi velocity", "method": {"name": "r²SCAN", "program": "The DFT code and BoltzTraP2 26.3.1", "known_error": "In our tests on 28 metals, its plasma frequencies missed the measured ones by 13% in the median and were mostly too high, most of all in the magnets Fe and FeSn, at 1.7 and 2.6 times the measured."}, "notes": ["BoltzTraP2 interpolated the bands from 308 irreducible k-points. The sums over the Fermi surface are at 300 K, without spin–orbit coupling. The plasma frequency is Drude's, unscreened. All electrons are taken to have one mean free path λ, which isn't calculated. Correlations that make electrons heavier are left out.", "These are the figures of the magnetic order that is given, and can change much with that order."], "caution": "The crystal's structure or ground state is in some doubt; see the notes after the results.", "structure": {"cell": {"a": 5.429, "b": 7.375, "c": 16.953}, "sites": [["Ca", "4g", 0, 0.2528, 0], ["Ca", "4i", 0, 0, 0.1971], ["Ca", "8l", 0, 0.2364, 0.3654], ["Al", "4j", 0.5, 0, 0.3185], ["Ge", "2b", 0, 0.5, 0.5]], "relaxed_in": "r²SCAN", "starting_structure": "a calculated one from the Alexandria database"}, "values": {"plasma_frequency_eV": 1.67, "rms_fermi_velocity_1e5_m_per_s": 3.19, "resistivity_times_mean_free_path_1e-16_ohm_m2": 59.5, "lowest_plasma_frequency_eV": 1.39, "highest_plasma_frequency_eV": 1.88, "resistivity_times_mean_free_path_along_best_axis_1e-16_ohm_m2": 47.2, "resistivity_times_mean_free_path_along_worst_axis_1e-16_ohm_m2": 91.3, "spin_polarisation_of_current_percent": 18}, "ground_state": {"method": "r²SCAN", "program": "dft", "energy_above_hull_meV_per_atom": 85, "magnetic_order": "ferromagnetic", "kind_of_order_is_decided_in_this_method": false}, "notes_on_the_results": {"notes": ["The plasma frequency is 1.88 eV along a, 1.70 along b and 1.39 along c, with a root mean square of 1.67.", "The resistivity times λ is 47.2 × 10⁻¹⁶ Ω m² along a, 54.7 along b and 91.3 along c, with a harmonic mean of 59.5.", "The mean plasma frequency is 1.29 eV for the majority spin and 1.07 eV for the minority spin, which add in squares. In these sums the two spins have 0.20 and 0.12 states per eV and atom, with root-mean-square velocities of 3.10 and 3.34 × 10⁵ m/s. With one relaxation time, the current's spin polarisation is 18%, in favour of the majority spin.", "The remaining notes are on the crystal's structure and ground state.", "The magnetic order is undecided, since a rougher run with opposed spins, which are slight within the atomic spheres, ended near or below parallel spins and wasn't followed up. DFT often gives a metal weak moments that the real one lacks, so this one's may not be real."]}, "run_times": {"this_property": ["r²SCAN single point with band energies, 5 runs (11 atoms, 243 k-points, spin-polarised): from 23 s (bands at 110 k-points) to 77 s (bands at 320 k-points) on 16 vCPUs, summing to 4.1 min.", "BoltzTraP2, band interpolation and Boltzmann transport, 3 runs (11 atoms): from 3 s (11 bands, 48 irreducible k-points) to 4 s (12 bands, 308 irreducible k-points) on 4 vCPUs (AMD EPYC), summing to 10 s.", "Together these used 66 vCPU-minutes."]}}